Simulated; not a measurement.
{"formula": "BaLa2Se4", "space_group": "I-42d", "property": "lattice thermal conductivity", "of": {"temperature_K": 600}, "method": {"name": "the phonons' Boltzmann equation with three-phonon, four-phonon and isotope scattering, and wave-like tunnelling between branches, on forces from r²SCAN+rVV10", "program": "The DFT code, phono3py 4.13 and FourPhonon 1.3, with our own scripts for the force constants", "known_error": "In our test of r²SCAN near 300 K on 44 crystals that are bonded in three dimensions, it lay typically 13% above single crystals' measured values and 50% above polycrystals', and one in ten was off by a factor of 2."}, "notes": ["The crystal is taken as perfectly ordered, and any mixing of its elements on one kind of site, as in a solid solution, would usually lower the conductivity, and greatly if their masses differ widely.", "The conductivity is a mean over directions, for the perfect lattice as it is at 0 K, whether or not that survives to this temperature.", "The force constants were fitted to the forces in 100 randomly displaced supercells, with Born charges found by perturbation theory with r²SCAN.", "The strongest bonds set the cubic forces' share, which says little of a loosely held atom.", "The carriers' medians are weighted by the heat that each mode carries, and that of the free path needn't be the product of the other two. These medians follow whichever modes still carry the heat, so more scattering can raise them.", "Branches are counted from the lowest at each wavevector.", "The phonons' mesh has 686 wavevectors, and a listed mode's share of the heat is that of all its equivalent wavevectors together. The modes nearest Γ also stand for the longer waves that the mesh misses, so their shares, and those of the lowest frequencies, depend on the mesh.", "Tunnelling between branches is in the conductivity, and is left out of the shares of the heat and of the medians.", "Wavevectors q are in the reciprocal axes of the conventional cell.", "The remaining notes are on the crystal's structure and ground state.", "The gap in r²SCAN+rVV10 is typically 20 to 30% too narrow, by our tests."], "structure": {"cell": {"a": 9.277, "c": 9.211}, "sites": [["Ba", "4a", 0, 0, 0], ["La", "8d", 0.373, 0.25, 0.125], ["Se", "16e", 0.0775, 0.1694, 0.3107]], "relaxed_in": "r²SCAN+rVV10", "starting_structure": "a calculated one from the Materials Project"}, "values": {"conductivity_W_per_m_K": 0.84, "conductivity_by_axis_W_per_m_K": {"a": 0.82, "b": 0.82, "c": 0.88}, "isotopically_pure_conductivity_W_per_m_K": 0.84, "conductivity_in_100_nm_grains_W_per_m_K": 0.77, "conductivity_by_axis_within_one_100_nm_grain_W_per_m_K": {"a": 0.75, "b": 0.75, "c": 0.8}, "frequency_below_which_heat_is_carried_in_100_nm_grains_cm-1": {"50%": 46, "90%": 128}, "percent_of_heat_by_the_lowest_three_branches_in_100_nm_grains": 65, "lattice_thermal_diffusivity_mm2_per_s": 0.58, "isochoric_heat_capacity_MJ_per_m3_K": 1.45, "heat_carriers": {"median_free_path_nm": 6.1, "median_speed_km_per_s": 2.0, "median_lifetime_ps": 2.9, "percent_of_heat_capacity_that_carries_half_the_heat": 1.4}, "frequency_below_which_heat_is_carried_cm-1": {"50%": 43, "90%": 124}, "percent_of_heat_by_frequency_cm-1": {"0 to 20": 14, "20 to 40": 32, "40 to 60": 21, "60 to 80": 9, "80 to 100": 9, "100 to 120": 4, "120 to 140": 6, "140 to 160": 2, "over 160": 3}, "percent_of_heat_by_branch": {"1": 24, "2": 22, "3": 23, "4": 1, "5": 1, "6": 1, "7 to 42": 27}, "modes_that_carry_the_most_heat": [{"branch": 3, "at": "q = (1/7, 0, 1/7)", "equivalent_wavevectors": 8, "frequency_cm-1": 29, "speed_km_per_s": 3.9, "lifetime_ps": 6.8, "percent_of_heat": 3.3}, {"branch": 3, "at": "q = (1/7, 0, 0)", "equivalent_wavevectors": 4, "frequency_cm-1": 22, "speed_km_per_s": 4.2, "lifetime_ps": 9.4, "percent_of_heat": 3.1}, {"branch": 2, "at": "q = (1/7, 0, 0)", "equivalent_wavevectors": 4, "frequency_cm-1": 11, "speed_km_per_s": 2.1, "lifetime_ps": 30, "percent_of_heat": 2.5}, {"branch": 1, "at": "q = (1/7, 0, 0)", "equivalent_wavevectors": 4, "frequency_cm-1": 10, "speed_km_per_s": 1.9, "lifetime_ps": 34, "percent_of_heat": 2.4}, {"branch": 1, "at": "q = (1/7, 0, 1/7)", "equivalent_wavevectors": 8, "frequency_cm-1": 15, "speed_km_per_s": 2.0, "lifetime_ps": 17, "percent_of_heat": 2.3}, {"branch": 3, "at": "q = (1/7, 1/7, 1/7)", "equivalent_wavevectors": 8, "frequency_cm-1": 34, "speed_km_per_s": 3.7, "lifetime_ps": 5.2, "percent_of_heat": 2.1}, {"branch": 2, "at": "q = (1/7, 0, 1/7)", "equivalent_wavevectors": 8, "frequency_cm-1": 19, "speed_km_per_s": 2.5, "lifetime_ps": 9.5, "percent_of_heat": 2.0}, {"branch": 3, "at": "q = (2/7, 1/7, 1/7)", "equivalent_wavevectors": 16, "frequency_cm-1": 49, "speed_km_per_s": 3.6, "lifetime_ps": 2.9, "percent_of_heat": 1.8}], "heat_capacity_weighted_anharmonic_linewidth_percent_of_frequency": 3.4, "cubic_forces_at_classical_thermal_displacements_percent_of_harmonic": 22, "four_phonon_percent_of_heat_carrying_phonons_scattering": 11, "tunnelling_percent_of_conductivity": 29}, "ground_state": {"method": "r²SCAN+rVV10", "program": "dft", "energy_above_hull_meV_per_atom": 0, "magnetic_order": "none"}, "notes_on_the_results": {"notes": ["The conductivity would be 10% higher without four-phonon scattering, and unchanged in the relaxation-time approximation.", "Our own correction for the longest sound waves, which phono3py's mesh samples poorly, gives 8% of the conductivity.", "The grains' walls are taken to scatter every phonon. The conductivity in grains includes 0.25 W/(m K) of tunnelling, which was calculated again with the walls' scattering added to the modes' widths. The values by axis within one grain include tunnelling.", "Tunnelling isn't calculated again for the mean values without four-phonon scattering and with one isotope of each element, but is held at 0.25 W/(m K).", "By the fitted force constants, the lowest optical mode at Γ is 71 cm⁻¹, moving the atoms mostly perpendicular to c, with 41% of its kinetic energy on La, 35% on Ba and 24% on Se; and the lowest mode of the waves that double the cell, at q = (1/2, 0, 1/2), is 47 cm⁻¹, moving the atoms mostly perpendicular to c, with 48% of its kinetic energy on La and 43% on Se. A mode can be low because its atoms are heavy, so these shares needn't show which atom is held most loosely.", "A separate calculation of its harmonic spectrum, by frozen waves, found no imaginary mode at its own wavevectors."]}, "run_times": {"this_property": ["Drawing of randomly displaced supercells: 2 s on 4 vCPUs (AMD EPYC).", "r²SCAN+rVV10 single point, 104 runs: from 9 s (42 atoms, 4 k-points) to 71 s (70 atoms, 12 k-points) on 16 vCPUs (AMD EPYC), summing to 42 min.", "r²SCAN DFPT permittivity and Born charges with their ground state (14 atoms, 32 k-points, further k-points of its own for the field's response): 33 s on 16 vCPUs (AMD EPYC).", "phono3py and FourPhonon, phonon Boltzmann transport with three-phonon scattering and randomly sampled four-phonon processes, after a fit of force constants to given forces (14 atoms, 686 three-phonon q-points): 4.7 min on 16 vCPUs (Intel Xeon).", "Together these used 13 vCPU-hours."]}}